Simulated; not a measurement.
{"formula": "K2RhO3", "space_group": "P6_3/mcm", "property": "band gap", "method": {"name": "HSE06, without phonons or spin–orbit coupling", "program": "dft", "known_error": "In our one test on a magnet of a 4d or 5d metal HSE06's gap was about 2 eV wider than the measured one, and in 44 magnetic insulators of 3d metals it missed by 0.7 eV on average."}, "notes": ["Whether the gap is direct is judged in the zone of the magnetic cell, which is twice as large as the crystal's primitive cell and folds its bands.", "An atomic sphere holds only a third to three quarters of a 4d or 5d ion's spin.", "The remaining notes are on the crystal's structure and ground state.", "r²SCAN can choose the wrong magnetic order, or give one to a crystal that really has none."], "caution": "Some of these results are doubtful; see the notes after them.", "values": {"band_gap_eV": 1.65, "gap_type": "indirect, but nearly direct", "least_direct_gap_eV": 1.66, "sizes_of_the_largest_moments_within_atomic_spheres_μB": {"Rh": 0.52, "O": 0.11}}, "structure": {"cell": {"a": 5.956, "c": 5.643}, "sites": [["K", "4d", "1/3", "2/3", 0], ["Rh", "2b", 0, 0, 0], ["O", "6g", 0.2454, 0, 0.25]], "relaxed_in": "r²SCAN", "starting_structure": "a guess, made by putting other elements into another crystal's structure, and relaxing or resizing it with learned potentials"}, "ground_state": {"method": "r²SCAN", "program": "dft", "energy_above_hull_meV_per_atom": 2, "band_gap_eV": 0.37, "magnetic_order": "antiferromagnetic"}, "notes_on_the_results": {"notes": ["HSE06 was started in more than one way, since it can stay in whichever state of an open shell it begins with.", "The run that is given began from a filling of the orbitals that a search in PBEsol+U had found, with a U on the d or f orbitals in its semilocal first stage alone.", "It ends 9.8 meV per atom below the state that HSE06 reaches from r²SCAN's moments alone, on the same structure.", "Its orbitals have less symmetry than the structure, which wasn't relaxed in that state.", "A distortion would probably widen the gap, and an edge may lie at only some of the k-points that the structure makes equivalent.", "HSE06's band edges weren't sought beyond its k-mesh and the semilocal bands' valleys, so the gap may be narrower.", "HSE06 can hold up moments and open a false gap in a compound of a 4d or 5d metal that is really a metal, as many ruthenates and molybdates are.", "The remaining notes are on the crystal's structure and ground state.", "Learned potentials relaxed some other structures of this formula and put them higher, and DFT didn't calculate them, so one may still be lower.", "The ground state leaves out spin–orbit coupling, which is strong on Rh, and can change or remove the moments, and with them the order and any gap."]}, "run_times": {"this_property": ["HSE06 single point with band energies (24 atoms, 32 k-points, bands at 4 k-points, spin-polarised): 4.9 min on 16 vCPUs (Intel Xeon).", "PBEsol+U single point (24 atoms, 18 k-points, spin-polarised): 62 s on 4 vCPUs (Intel Xeon).", "PBEsol+U single point, 5 runs (24 atoms, 18 k-points, spin-polarised): 10 to 24 s each on 16 vCPUs (Intel Xeon), summing to 88 s.", "PBEsol+U search for the lowest filling of the orbitals (24 atoms, 18 k-points, spin-polarised, light settings): 7.9 min on 4 vCPUs (Intel Xeon).", "HSE06 single point with band energies, 2 runs (24 atoms, 32 k-points, bands at 4 k-points, spin-polarised): 14 to 16 min each on 16 vCPUs (Intel Xeon).", "Together these used 10 vCPU-hours."]}}